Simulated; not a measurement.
{"formula": "CaMg2Ag2Sn2", "space_group": "R-3m", "property": "surface energy and work function", "of": {"face": "(1 0 -1 1)", "terminations": ["half a plane of Sn, with Mg at 0.48 Å beneath it as cut", "half a plane of Sn, with Ag at 0.73 Å beneath it as cut"]}, "method": {"name": "r²SCAN on a slab", "program": "dft", "known_error": "In our r²SCAN tests, work functions were 0.2 eV too low on average and up to 0.7 (37 faces of 16 crystals), and five elements' mean surface energies within 21% of measurement; compounds' are untested."}, "notes": ["The surface stress is rough: in our test on one face of a metal, it went from 0.8 to 1.9 N/m with the mesh and the thickness.", "The cut leaves half of one plane on each side, and a face that ends in a whole plane can have very different values.", "The cut breaks 7.5 Ca–Ag (3.80 Å), 7.5 Mg–Ag (2.84 Å), 7.5 Mg–Sn (3.05 to 3.12 Å), 6.2 Ag–Sn (2.81 Å), 6.2 Ca–Sn (3.33 Å) and 2.5 Mg–Mg (3.10 Å) bonds per nm², for the two new faces together.", "The slab's two sides differ, so its energy and stress are their means, and any pair of numbers is in the order of the terminations.", "The slab is bare and stoichiometric. A learned potential (PET-OMat) chose its cut and starting positions, from which r²SCAN relaxed it, with its middle held. A reconstruction may have been missed, and no other thickness was tried.", "The values leave out spin–orbit coupling."], "caution": "Some of these results are doubtful; see the notes after them.", "structure": {"cell": {"a": 4.696, "c": 25.384}, "sites": [["Ca", "3a", 0, 0, 0], ["Mg", "6c", 0, 0, 0.1373], ["Ag", "6c", 0, 0, 0.4379], ["Sn", "6c", 0, 0, 0.2572]], "relaxed_in": "r²SCAN", "starting_structure": "a calculated one from the Alexandria database", "slab": {"atoms": 56, "thickness_A": 16.1, "surface_cell": {"a": 8.89, "b": 9.39, "gamma": 74.7}}}, "values": {"mean_surface_energy_J_per_m2": 0.83, "work_function_eV": [3.8, 4.4], "mean_tensile_surface_stress_averaged_over_directions_N_per_m": 0.6, "outer_atoms_move_out_from_slab_middle_A": [{"Sn": 0.01}, {"Sn": 0.31}]}, "ground_state": {"method": "r²SCAN", "program": "dft", "energy_above_hull_meV_per_atom": 15, "magnetic_order": "none"}, "notes_on_the_results": {"notes": ["Relaxing forms new Ag–Sn bonds of 2.93 Å in place of severed ones.", "It moves Sn atoms by up to 2.6 Å, so the values are of a face that has rearranged, and may no longer end as it was cut.", "Another cut of this face gives 0.89 J/m², as the mean of its two sides."]}, "run_times": {"this_property": ["The learned potential PET-OMat, first guess at the structure, which DFT may not use (7 atoms): 8 s on 4 vCPUs (AMD EPYC).", "The learned potential PET-OMat, screening and relaxations of candidate slabs, 3 runs (at most 112 atoms): from 71 s (1 face) to 8.2 min (14 faces) on 16 vCPUs, summing to 11 min.", "r²SCAN relaxation in a fixed cell, 6 runs (cell with vacuum): from 18 s (14 atoms, 64 k-points, 5 steps) to 3.2 min (56 atoms, 20 k-points, 6 steps) on 16 vCPUs, summing to 12 min.", "r²SCAN single point, 2 runs: 43 s (14 atoms, 144 k-points, cell with vacuum) and 46 s (7 atoms, 1,152 k-points) on 4 vCPUs (Intel Xeon).", "r²SCAN single point, 10 runs: from 39 s (7 atoms, 1,428 k-points) to 3.9 min (56 atoms, 42 k-points, cell with vacuum) on 16 vCPUs, summing to 19 min.", "Together these used 11 vCPU-hours.", "These runs were for 6 cuts of its faces together."]}}